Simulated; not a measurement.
{"formula": "GaSbS3", "space_group": "Pnma", "property": "spin–orbit splittings at the band edges", "method": {"name": "r²SCAN with spin–orbit coupling", "program": "dft", "known_error": "In our tests on 11 semiconductors with no atom heavier than tellurium, r²SCAN's split-off energies were typically 5% under the measured ones (in Carrier and Wei, arXiv:cond-mat/0403409), while its gaps are usually too narrow, and its spin splittings have had only one test against measurement (Sakano et al., arXiv:1205.3005)."}, "notes": ["The bands, and so the gap, were made self-consistent with spin–orbit coupling, with no atom moved.", "The crystal has an inversion, which with time reversal keeps every level twofold, so no band's spins are split.", "Coordinates of k are in the reciprocal axes of the conventional cell.", "The remaining notes are on the crystal's structure and ground state.", "The gap in r²SCAN+rVV10 is typically 20 to 30% too narrow, by our tests."], "values": {"r²SCAN_gap_without_the_coupling_eV": 1.68, "r²SCAN_gap_with_the_coupling_eV": 1.65, "valence_top_at": "near k = (0, 0.15, 0.5)", "conduction_bottom_at": "Γ", "valence_spin_splitting_meV": 0, "valence_spin_splitting_coefficient_α_eV_Å": 0, "conduction_spin_splitting_meV": 0, "conduction_spin_splitting_coefficient_α_eV_Å": 0}, "structure": {"cell": {"a": 9.093, "b": 3.841, "c": 13.016}, "sites": [["Ga", "4c", 0.0933, 0.25, 0.0738], ["Sb", "4c", 0.0237, 0.25, 0.6284], ["S", "4c", 0.0529, 0.25, 0.8974], ["S", "4c", 0.148, 0.25, 0.462], ["S", "4c", 0.277, 0.25, 0.1863]], "relaxed_in": "r²SCAN+rVV10", "starting_structure": "a guess, made by putting other elements into another crystal's structure, and relaxing or resizing it with learned potentials"}, "ground_state": {"method": "r²SCAN+rVV10", "program": "dft", "energy_above_hull_meV_per_atom": 33, "magnetic_order": "none"}, "notes_on_the_results": {"notes": ["Without the coupling, neither edge is a threefold level that lies clear of the other bands, so no split-off energy is given."]}, "run_times": {"this_property": ["r²SCAN single point, 2 runs (20 atoms): 16 s (20 k-points) and 25 s (84 k-points) on 4 vCPUs (AMD EPYC).", "r²SCAN single point with band energies (20 atoms, 20 k-points, bands at 67 k-points): 12 s on 16 vCPUs (AMD EPYC).", "r²SCAN single point with band energies, 2 runs (20 atoms, 20 k-points): 17 s (bands at 12 k-points) and 17 s (bands at 7 k-points) on 4 vCPUs (AMD EPYC).", "r²SCAN+SOC single point with band energies (20 atoms, 20 k-points, with a search for the band edges over many further k-points): 25 s on 16 vCPUs (AMD EPYC).", "Together these used 15 vCPU-minutes."]}}